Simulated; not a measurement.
{"formula": "ZrOsP", "space_group": "P-62m", "property": "pair of antisites", "of": {"defect": "Os and Zr on each other's sites", "charge": 0}, "method": {"name": "r²SCAN supercell, relaxed in a fixed cell", "program": "dft", "known_error": "It wasn't checked against measurement; in our tests larger cells changed it by up to 0.52 eV, and may change it by more where the two atoms aren't neighbours or leave their sites."}, "notes": ["Two nearby atoms of unlike elements, from among Os and Zr, were exchanged in a supercell of 54 atoms that repeats every 10.0 Å, and all atoms were relaxed in the fixed cell.", "The values leave out spin–orbit coupling.", "The remaining notes are on the crystal's structure and ground state.", "A real form can lie above another if it is made at high pressure or temperature. DFT can also misrank two forms, as r²SCAN puts rutile above anatase, and hcp Co above bcc."], "caution": "The crystal's structure or ground state is in some doubt; see the notes after the results.", "values": {"energy_to_exchange_two_nearby_atoms_eV": 3.29}, "structure": {"cell": {"a": 6.423, "c": 3.864}, "sites": [["Zr", "3f", 0.4168, 0, 0], ["Os", "3g", 0.7535, 0, 0.5], ["P", "1a", 0, 0, 0], ["P", "2d", "1/3", "2/3", 0.5]], "relaxed_in": "r²SCAN", "starting_structure": "a calculated one from the Materials Project"}, "ground_state": {"method": "r²SCAN", "program": "dft", "energy_above_hull_meV_per_atom": 26, "magnetic_order": "none"}, "notes_on_the_results": {"notes": ["The cheapest pair is Os–Zr (2.90 Å), whose exchange takes 3.29 eV.", "The mean distance to the atoms that were nearest to each site goes from 2.57 to 2.69 Å with Zr on Os's site (2 Os and 4 P, which end at 2.57 to 2.84 Å) and from 2.77 to 2.77 Å with Os on Zr's site (1 Zr, 1 Os and 5 P, which end at 2.31 to 3.32 Å). Those atoms are each site's nearest before the swap, and needn't be so afterwards. The distances that shorten by 0.4 Å or more, to under 3.6 Å, are 1 Os–Zr from 3.34 to 2.75 Å, 1 Os–P from 2.73 to 2.31 Å and 1 Os–Zr from 3.86 to 3.29 Å. One Os atom moves by 0.7 Å.", "The swap is set against the supercell relaxed without it, which lies 0.03 eV under the undistorted crystal. A learned potential (PET-OMat) gave DFT its first guesses. It also pushed the atoms around this pair to look for other minima, and the lowest that it reached in that way led DFT to the form that counts. Also relaxed: Os–Zr (2.90 Å) from its first guess, 0.19 eV higher; Os–Zr (3.03 Å), 0.36 eV higher. That comparison is only on the relaxation's coarser k-points.", "The remaining notes are on the crystal's structure and ground state.", "Another structure of this formula, one from the Materials Project in space group Pnma, lies 15 meV per atom below the crystal."]}, "run_times": {"this_property": ["The learned potential PET-OMat, relaxations of a supercell with an antisite pair (54 atoms, 2 defect positions): 39 s on 16 vCPUs (AMD EPYC).", "r²SCAN relaxation in a fixed cell, 4 runs (54 atoms, 3×3×3 k-mesh): from 41 s (5 steps) to 1.9 min (6 steps) on 16 vCPUs, summing to 4.5 min.", "r²SCAN single point, 8 runs (54 atoms): from 60 s (3×3×3 k-mesh, spin-polarised) to 5.7 min (243 k-points) on 16 vCPUs, summing to 19 min.", "r²SCAN single point, 2 runs (9 atoms): 11 s (162 k-points) and 29 s (1,458 k-points) on 4 vCPUs (Intel Xeon).", "Together these used 6.5 vCPU-hours.", "Its runs, timed or not, include those on the perfect crystal."]}}